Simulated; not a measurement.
{"formula": "CdSnAs2", "space_group": "I-42d", "property": "the elastic constants, and the bulk, shear and Young's moduli, in a hybrid", "method": {"name": "small strains in a hybrid, starting from the crystal as relaxed in PBE0", "program": "dft", "run_in": "PBE0", "as_run": ["The DFT code strained the relaxed crystal in PBE0. Its stresses are corrected for a coarse k-mesh by runs of r²SCAN. r²SCAN has next to no gap there, so that correction is rough. With unscreened exchange a metal's shear constants may be further off."], "in_general": "The crystal is strained slightly along each independent direction, in the hybrid that relaxed it and its own magnetic order. Each cell's atoms are relaxed on a coarse k-mesh, and r²SCAN's change of stress on a fine one corrects for that, except in a magnetic or correlated insulator, or where a strain nearly closes r²SCAN's gap. The moduli are Hill's means at 0 K. The DFT code relaxes the crystal and each strained cell's atoms, and gives the stresses. Our own scripts combine them and fit the constants.", "caveats": ["Those differ slightly, which adds to the error of any difference between the runs, and can by itself fail a check."]}, "caution": "Some of these results are doubtful; see the notes after them.", "structure": {"cell": {"a": 6.14, "c": 12.011}, "sites": [["Cd", "4a", 0, 0, 0], ["Sn", "4b", 0, 0, 0.5], ["As", "8d", 0.256, 0.25, 0.125]], "relaxed_in": "PBE0", "starting_structure": "a calculated one from the Materials Project"}, "values": {"bulk_modulus_in_GPa": 56, "shear_modulus_in_GPa": 28, "Young's_modulus_in_GPa": 71}, "notes_on_the_results": {"notes": ["The DFT code strained the relaxed crystal in PBE0. Its stresses are corrected for a coarse k-mesh by runs of r²SCAN. r²SCAN has next to no gap there, so that correction is rough. With unscreened exchange a metal's shear constants may be further off.", "Elastic constants in GPa (atoms relaxed under strains of about 2%, x along a and y in the plane of a and b): C₁₁ = 80.7, C₁₂ = 43.5, C₁₃ = 44.4, C₃₃ = 78.9, C₄₄ = 37.6, C₆₆ = 35.9.", "A polycrystal, by Hill's mean: bulk modulus 56.1 GPa, shear modulus 27.7 GPa, Young's modulus 71.4 GPa, Poisson's ratio 0.29.", "With 147 k-points on the coarse mesh in place of 75, the bulk and shear moduli are 56.1 and 27.5 GPa, and single strains' stiffnesses move by up to 1%.", "Held at the hybrid's lattice and not its own, and with its atoms relaxed, r²SCAN gives a bulk modulus of 55.8 GPa and a shear modulus of 25.7 GPa."], "on_the_method": {"caveats": ["With 147 k-points on the coarse mesh in place of 75, the bulk and shear moduli are 56.1 and 27.5 GPa, and single strains' stiffnesses move by up to 1%."]}}, "run_times": {"this_calculation": ["r²SCAN relaxation in a fixed cell for the elastic constants, 5 runs (8 atoms, 11×11×11 k-mesh): from 72 s (3 steps) to 3.2 min (6 steps) on 16 vCPUs (AMD EPYC), summing to 10 min.", "PBE0 relaxation in a fixed cell for the elastic constants, 4 runs (8 atoms, 75 k-points): from 45 s (3 steps) to 97 s (4 steps) on 16 vCPUs, summing to 4.5 min.", "r²SCAN single point for the elastic constants, 8 runs (8 atoms): from 11 s (75 k-points) to 19 s (147 k-points) on 4 vCPUs (AMD EPYC), summing to 1.9 min.", "r²SCAN single point for the elastic constants, 4 runs (8 atoms, 11×11×11 k-mesh): 17 to 59 s each on 16 vCPUs, summing to 2.2 min.", "PBE0 single point for the elastic constants, 4 runs (8 atoms, 147 k-points): 68 to 91 s each on 16 vCPUs, summing to 5.4 min.", "Together these used 6.1 vCPU-hours."]}}